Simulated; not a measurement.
{"formula": "Sc7Cl12", "space_group": "R3", "property": "orbital make-up of the electronic states", "method": {"name": "r²SCAN, with Löwdin's projections of the states", "program": "our DFT code", "known_error": "In our tests on 61 crystals, our DFT code and VASP agreed within 0.05 eV on a centre and 1 point on a share nine times in ten, but another choice of orbitals often changes a share by 10 to 60% of itself, and typically moves a centre by 0.1 eV, or by 0.3 for an early metal's d and 0.7 for a metal's p."}, "notes": ["Our DFT code projects the states on free atoms' orbitals, made orthogonal by Löwdin's method, and our own script averages over energy, so counts and shares are approximate.", "A shell's centre is the mean energy of the middle 80% of its filled states, over all its element's atoms, and its marks are the means around their 10% and 90% points. Its count includes its share of the bonds, so a formally empty shell has one too.", "Energies are from the valence-band top, and states are counted down to −17 eV. A shell may have gaps between its marks, so its centre is a mean and needn't be a level. Weight in a distant band can pull a mark far out, and the centre too.", "The shares of the highest filled and the lowest empty state are means over any states that are degenerate with them. Those within 0.3 eV can differ, since a flatter band nearby can outweigh that state.", "The rest of the states lies in shells that aren't named, such as most elements' outer s, or in no orbital, as between the atoms. Most metals' empty p shells aren't projected on, so their neighbours' counts and shares take in part of that weight.", "The d shell of Sc is wide enough to take in part of the neighbours' states, so its weight in the filled states can be too high.", "The remaining notes are on the crystal's structure and ground state.", "r²SCAN can choose the wrong magnetic order, or give one to a crystal that really has none."], "caution": "The crystal's structure or ground state is in some doubt; see the notes after the results.", "structure": {"cell": {"a": 13.04, "c": 8.891}, "sites": [["Sc", "3a", 0, 0, 0], ["Sc", "9b", 0.0429, 0.8837, 0.3288], ["Sc", "9b", 0.1636, 0.0444, 0.6254], ["Cl", "9b", 0.0234, 0.439, 0.139], ["Cl", "9b", 0.0482, 0.875, 0.8163], ["Cl", "9b", 0.1032, 0.7466, 0.1521], ["Cl", "9b", 0.1861, 0.0519, 0.1449]], "relaxed_in": "r²SCAN", "starting_structure": "a calculated one from the Materials Project"}, "values": {"filled_shells": {"Sc 3d": {"electrons_per_atom": 1.7, "centre_eV": -2.43, "lower_mark_eV": -6.3, "upper_mark_eV": -0.2}, "Cl 3p": {"electrons_per_atom": 5.5, "centre_eV": -5.55, "lower_mark_eV": -6.7, "upper_mark_eV": -4.4}}, "shares_within_0.3_eV_of_the_valence_band_top_percent": {"Sc 3d": 85, "Cl 3p": 10, "the rest": 5}, "shares_within_0.3_eV_of_the_conduction_band_bottom_percent": {"Sc 3d": 89, "Cl 3p": 7, "the rest": 4}, "shares_of_the_highest_filled_state_percent": {"Sc 3d": 86, "Cl 3p": 10, "the rest": 4}, "shares_of_the_lowest_empty_state_percent": {"Sc 3d": 89, "Cl 3p": 7, "the rest": 5}}, "ground_state": {"method": "r²SCAN", "program": "our DFT code", "energy_above_hull_meV_per_atom": 22, "magnetic_order": "antiferromagnetic"}, "notes_on_the_results": {"notes": ["The remaining notes are on the crystal's structure and ground state.", "The crystal's relaxation began in space group R-3 with 19 atoms in the primitive cell, and didn't keep that symmetry.", "Without a U, the gap in r²SCAN of a compound with moments on an open d shell can be several times too narrow."]}, "run_times": {"this_property": ["Our DFT code, r²SCAN single point with density of states (38 atoms, 3×3×3 k-mesh, 6×6×6 k-mesh for the density of states, spin-polarised): 3.5 min on 16 vCPUs (AMD EPYC)."]}}